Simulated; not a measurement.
{"formula": "YAuSnSeS2", "space_group": "Cmcm", "property": "Bader charges", "method": {"name": "r²SCAN+rVV10, with Bader's analysis of the density", "program": "our DFT code", "known_error": "In our tests on over 100 crystals, our DFT code's and VASP's mean charges of an element differed by 0.01 e in the median, and by about 0.3 e at most, in perchlorates, where our DFT code's match a calculation with all the electrons."}, "notes": ["A Bader charge is not an oxidation state: in a salt it's usually smaller, and in an alloy it also counts how the atoms share the space.", "Our own script averages the atoms' charges, and gives any maximum of the density on a bond between two like atoms of a non-metal or metalloid to those atoms.", "The values leave out spin–orbit coupling."], "caution": "The crystal's structure or ground state is in some doubt; see the notes after the results.", "structure": {"cell": {"a": 4.072, "b": 14.024, "c": 10.43}, "sites": [["Y", "4a", 0, 0, 0], ["Au", "4c", 0, 0.3531, 0.25], ["Sn", "4c", 0, 0.7028, 0.25], ["Se", "4c", 0, 0.0676, 0.25], ["S", "8f", 0, 0.3684, 0.0257]], "relaxed_in": "r²SCAN+rVV10", "starting_structure": "a calculated one from the Open Quantum Materials Database"}, "values": {"mean_charges_e": {"Y": 2.02, "Au": -0.05, "Sn": 1.1, "Se": -1.04, "S": -1.01}, "mean_basin_volumes_Å3": {"Y": 14.6, "Au": 25.3, "Sn": 22.3, "Se": 30.1, "S": 28.3}}, "ground_state": {"method": "r²SCAN+rVV10", "program": "our DFT code", "energy_above_hull_meV_per_atom": 112, "magnetic_order": "none"}, "notes_on_the_results": {"notes": ["The remaining notes are on the crystal's structure and ground state.", "At its size, the gap in r²SCAN+rVV10 is typically 20 to 40% too narrow, by our tests, and can be under half the real one."]}, "run_times": {"this_property": ["Our DFT code, r²SCAN+rVV10 single point with Bader charges (12 atoms, 144 k-points): 33 s on 4 vCPUs (AMD EPYC)."]}}